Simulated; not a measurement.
{"formula": "C5H11NNiO7S", "space_group": "P2_1", "property": "orbital make-up of the electronic states", "method": {"name": "r²SCAN+rVV10, with Löwdin's projections of the states", "program": "our DFT code", "known_error": "In our tests on 61 crystals, our DFT code and VASP agreed within 0.05 eV on a centre and 1 point on a share nine times in ten, but another choice of orbitals often changes a share by 10 to 60% of itself, and typically moves a centre by 0.1 eV, or by 0.3 for an early metal's d and 0.7 for a metal's p."}, "notes": ["Our DFT code projects the states on free atoms' orbitals, made orthogonal by Löwdin's method, and our own script averages over energy, so counts and shares are approximate.", "A shell's centre is the mean energy of the middle 80% of its filled states, over all its element's atoms, and its marks are the means around their 10% and 90% points. Its count includes its share of the bonds, so a formally empty shell has one too.", "What a shell has below the lowest energy that is counted, as in the 2s bands of N, O and F, is left out, so its count can be short.", "Energies are from the valence-band top, and states are counted down to −12 eV. A shell may have gaps between its marks, so its centre is a mean and needn't be a level. Weight in a distant band can pull a mark far out, and the centre too.", "The shares of the highest filled and the lowest empty state are means over any states that are degenerate with them. Those within 0.3 eV can differ, since a flatter band nearby can outweigh that state.", "The rest of the states lies in shells that aren't named, such as most elements' outer s, or in no orbital, as between the atoms. Most metals' empty p shells aren't projected on, so their neighbours' counts and shares take in part of that weight.", "The remaining notes are on the crystal's structure and ground state.", "Without a U, the gap in r²SCAN+rVV10 of a compound with moments on an open d shell can be several times too narrow.", "r²SCAN+rVV10 can choose the wrong magnetic order, or give one to a crystal that really has none."], "caution": "The crystal's structure or ground state is in some doubt; see the notes after the results.", "structure": {"cell": {"a": 5.265, "b": 9.457, "c": 9.558, "beta": 103.23}, "sites": [["N", "2a", 0.1751, -0.0003, 0.2342], ["H", "2a", 0.0313, 0.9744, 0.0122], ["H", "2a", 0.1165, 0.6277, 0.3959], ["H", "2a", 0.2299, 0.3549, 0.229], ["H", "2a", 0.2714, 0.6632, 0.2765], ["H", "2a", 0.3207, 0.1592, 0.753], ["H", "2a", 0.3296, 0.95, 0.207], ["H", "2a", 0.3812, 0.9572, 0.617], ["H", "2a", 0.3848, 0.2403, 0.1259], ["H", "2a", 0.4729, 0.1249, 0.3576], ["H", "2a", 0.4815, 0.0447, 0.852], ["H", "2a", 0.4612, 0.3626, 0.4723], ["Ni", "2a", 0.0307, 0.8822, 0.3794], ["C", "2a", 0.0329, 0.5199, 0.8967], ["C", "2a", 0.1152, 0.173, 0.417], ["C", "2a", 0.2326, 0.2484, 0.1861], ["C", "2a", 0.2667, 0.1358, 0.3031], ["C", "2a", 0.2938, 0.4558, 0.8866], ["O", "2a", 0.0389, 0.5819, 0.5526], ["O", "2a", 0.1592, 0.2921, 0.4771], ["O", "2a", 0.1113, 0.6853, 0.3096], ["O", "2a", 0.3043, 0.3877, 0.7733], ["O", "2a", 0.3638, 0.8862, 0.5401], ["O", "2a", 0.4491, 0.0855, 0.7535], ["O", "2a", 0.4865, 0.4764, 0.9875], ["S", "2a", 0.0874, 0.7105, 0.9255]], "relaxed_in": "r²SCAN+rVV10", "starting_structure": "a measured one from the Crystallography Open Database"}, "values": {"filled_shells": {"N 2p": {"electrons_per_atom": 3.8, "centre_eV": -5.7, "lower_mark_eV": -9.2, "upper_mark_eV": -1.7}, "H 1s": {"electrons_per_atom": 0.5, "centre_eV": -7.08, "lower_mark_eV": -9.7, "upper_mark_eV": -3.5}, "Ni 3d": {"electrons_per_atom": 8.3, "centre_eV": -1.3, "lower_mark_eV": -4.3, "upper_mark_eV": -0.3}, "C 2p": {"electrons_per_atom": 2.4, "centre_eV": -6.19, "lower_mark_eV": -9.9, "upper_mark_eV": -2.8}, "O 2p": {"electrons_per_atom": 4.9, "centre_eV": -4.58, "lower_mark_eV": -8.5, "upper_mark_eV": -1.8}, "S 3p": {"electrons_per_atom": 4.0, "centre_eV": -2.33, "lower_mark_eV": -6.3, "upper_mark_eV": -0.2}}, "shares_within_0.3_eV_of_the_valence_band_top_percent": {"Ni 3d": 31, "S 3p": 30, "O 2p": 20, "N 2p": 9, "C 2p": 4, "H 1s": 3, "the rest": 4}, "shares_within_0.3_eV_of_the_conduction_band_bottom_percent": {"Ni 3d": 78, "O 2p": 10, "C 2p": 3, "N 2p": 2, "H 1s": 1, "S 3p": 1, "the rest": 5}, "shares_of_the_highest_filled_state_percent": {"S 3p": 54, "Ni 3d": 13, "O 2p": 12, "N 2p": 8, "H 1s": 5, "C 2p": 5, "the rest": 3}, "shares_of_the_lowest_empty_state_percent": {"Ni 3d": 79, "O 2p": 10, "C 2p": 3, "N 2p": 2, "H 1s": 1, "S 3p": 1, "the rest": 4}}, "ground_state": {"method": "r²SCAN+rVV10", "program": "our DFT code", "energy_above_hull_meV_per_atom": 122, "magnetic_order": "antiferromagnetic"}, "notes_on_the_results": {"notes": ["The remaining notes are on the crystal's structure and ground state.", "Learned potentials relaxed some other structures of this formula and put them higher, and DFT didn't calculate them, so one may still be lower."]}, "run_times": {"this_property": ["Our DFT code, r²SCAN+rVV10 single point with density of states (52 atoms, 45 k-points, 396-point k-mesh for the density of states, spin-polarised): 9.1 min on 16 vCPUs (AMD EPYC)."]}}